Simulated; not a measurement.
{"formula": "Cr2OSe", "space_group": "P2_1/m", "property": "magnetocrystalline anisotropy and orbital moments", "method": {"name": "r²SCAN with spin–orbit coupling, in the projected form, by second variation, without the spins' canting", "program": "dft", "known_error": "Our tests hardly cover such a crystal, and so don't give its error. r²SCAN has no unique form for spins that can tilt. On 60 random magnets with small cells, in the DFT code but with older PAW data and coarser k-meshes, the spin–orbit part in its multicollinear form, which we trust less, differed from the projected form's by a median of 21%, and had the other sign for 6."}, "notes": ["These values belong to the calculated collinear order, which may well not be the real one, and another order would have others.", "The remaining notes are on the crystal's structure and ground state.", "r²SCAN can choose the wrong magnetic order, or give one to a crystal that really has none.", "r²SCAN puts the magnetic metals Cr, Fe and Co too low in energy beside many of their compounds, so this crystal's energy above the hull may be too high."], "caution": "Some of these results are doubtful; see the notes after them.", "structure": {"cell": {"a": 3.355, "b": 6.203, "c": 6.087, "beta": 104.39}, "sites": [["Cr", "2a", 0, 0, 0], ["Cr", "2e", 0.3191, 0.25, 0.5908], ["O", "2e", 0.9178, 0.25, 0.7922], ["Se", "2e", 0.6737, 0.25, 0.2616]], "relaxed_in": "r²SCAN", "starting_structure": "a calculated one from the Open Quantum Materials Database"}, "values": {"anisotropy_constant_MJ_per_m3": 0.81, "anisotropy_energy_meV_per_magnetic_atom": 0.16, "easy_axis": "b", "hard_axis": "[1 0 0.12]", "direction_is_clear_of_the_known_error": null, "orbital_moments_μB": {"spins along b": {"Cr1": -0.006, "Cr2": -0.024}, "spins along [0.04 0 1]": {"Cr1": -0.009, "Cr2": -0.007}}}, "ground_state": {"method": "r²SCAN", "program": "dft", "energy_above_hull_meV_per_atom": 166, "magnetic_order": "antiferromagnetic"}, "notes_on_the_results": {"notes": ["In the calculated order, spins are parallel out to 3.10 Å, and opposed in half of the Cr1–Cr2 pairs at 3.32 Å and in all of the Cr1–Cr1 pairs at 3.35 Å. An element's sites are numbered as they come in the structure. The real crystal's pattern can be another.", "These values may be far off, even in sign, since it is an insulator whose Cr has 4 of one spin's d orbitals, and none of the other's, over 80% full.", "Spin–orbit coupling is added to the collinear state by second variation. In r²SCAN the spin moments within atomic spheres are Cr1 ±2.91, Cr2 ±3.06 μB. Without spin–orbit coupling, and on a rough k-mesh, the gap is about 0.6 eV.", "The easiest direction comes out as b. Spins along [0.04 0 1] cost 0.156 meV per magnetic atom more, and along [1 0 0.12], the hardest, 0.179. The barrier between the first two is K = 0.81 MJ/m³. In our tests on insulators semilocal functionals have missed by as much as this K, so which direction is easiest is in some doubt.", "In meV per magnetic atom, the energy along [0.04 0 1] less that along b is made of +0.128 from spin–orbit coupling in second variation and +0.027 from the dipolar fields between the atoms (without a sample's shape). Half the change in each element's spin–orbit energy is Cr +0.122, O −0.001, Se +0.008. That splits what two elements cause together equally between them, and would add up to the first part if second order were exact.", "Orbital moments are means over a site's atoms, projected on orthogonalised (Löwdin) atomic orbitals, in second variation, and positive where parallel to the atom's spin.", "The dipolar part is summed over the spin density of the run without spin–orbit coupling. It leaves out each atom's field on itself, taking an atom to be all the points that lie nearest to it. With touching spheres as the atoms, it would be +0.037 meV per magnetic atom, in place of +0.027.", "In its projected form, r²SCAN sees the spin density only along the direction that is being tested, so a tilt of the spins away from that direction has no exchange field. Symmetry lets the spins cant when they lie along some of these directions. The projected form leaves out the energy of that canting, which can exceed the whole anisotropy, and reverse its sign. Second variation in the multicollinear form, which includes canting but can also give an ion a false anisotropy, above all one of spin ½, would make the whole energy along [0.04 0 1] less that along b +0.169 meV per magnetic atom, in place of +0.156.", "The finest k-mesh has 576 points, with a smearing of 0.05 eV. The directions are compared by their free energies at that smearing. The PAW data and the cutoff, of 594 eV, are the defaults of the DFT code.", "The anisotropy is for 0 K, and includes the dipolar energy. We haven't tested the orbital moments against measurements. The anisotropy belongs to the distorted crystal, and can be quite different in space group Cmcm, with which the relaxation began.", "The remaining notes are on the crystal's structure and ground state.", "The crystal's relaxation began in space group Cmcm with 8 atoms in the primitive cell, and didn't keep that symmetry.", "Without a U, the gap in r²SCAN of a compound with moments on an open d shell can be several times too narrow."]}, "run_times": {"this_property": ["r²SCAN single point (16 atoms, 72 k-points, spin-polarised): 21 s on 4 vCPUs (Intel Xeon).", "NumPy and SciPy, dipolar sum over the spin density: 8 s on 4 vCPUs (Intel Xeon).", "r²SCAN single point with force-theorem magnetic anisotropy, continued from the converged state, 2 runs (16 atoms, 72 k-points, 576-point k-mesh for the non-self-consistent bands, spin-polarised): 5.3 to 7.3 min each on 4 vCPUs (Intel Xeon).", "Together these used 53 vCPU-minutes."]}}